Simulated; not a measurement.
{"formula": "NbCoRh", "space_group": "Ima2", "property": "Bader charges", "method": {"name": "r²SCAN, with Bader's analysis of the density", "program": "our DFT code", "known_error": "In our tests on over 100 crystals, our DFT code's and VASP's mean charges of an element differed by 0.01 e in the median, and by about 0.3 e at most, in perchlorates, where our DFT code's match a calculation with all the electrons."}, "notes": ["A Bader charge is not an oxidation state: in a salt it's usually smaller, and in an alloy it also counts how the atoms share the space.", "Our own script averages the atoms' charges, and gives any maximum of the density on a bond between two like atoms of a non-metal or metalloid to those atoms.", "Electrons between the atoms, as in an electride, count as an atom's unless the density has a maximum there.", "The remaining notes are on the crystal's structure and ground state.", "r²SCAN puts the magnetic metals Cr, Fe and Co too low in energy beside many of their compounds, so one that has been made can seem unstable, most of all where that element is among its competing phases.", "r²SCAN can give a metal moments that are too large, or that the real one lacks, and can choose the wrong order."], "structure": {"cell": {"a": 4.718, "b": 6.023, "c": 5.95}, "sites": [["Nb", "4b", 0.25, 0.1614, 0], ["Co", "4a", 0, 0, 0.342], ["Rh", "4b", 0.25, 0.6476, 0.2027]], "relaxed_in": "r²SCAN", "starting_structure": "a calculated one from the Alexandria database"}, "values": {"mean_charges_e": {"Nb": 1.22, "Co": -0.43, "Rh": -0.79}, "mean_basin_volumes_Å3": {"Nb": 13.3, "Co": 11.7, "Rh": 17.3}}, "ground_state": {"method": "r²SCAN", "program": "our DFT code", "energy_above_hull_meV_per_atom": 60, "magnetic_order": "antiferromagnetic"}, "run_times": {"this_property": ["Our DFT code, r²SCAN single point with Bader charges (12 atoms, 648 k-points, spin-polarised): 2.9 min on 16 vCPUs (Intel Xeon)."]}}